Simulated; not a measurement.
{"formula": "LiCrGeS3", "space_group": "P2_1/m", "property": "relaxed structure and formation energy", "method": {"name": "r²SCAN+rVV10", "program": "dft", "known_error": "On layered crystals in our tests, it missed measured formation enthalpies by 0.08 eV per atom and volumes by 1.9% on average. Its competing phases and elements may have used any of our builds. Put on one zero, their energies agreed within 0.13 meV per atom in nine of ten, but about one magnetic run in fifty ended in another state."}, "notes": ["A learned potential took the relaxation's first steps, and DFT finished it. No distortion of lower symmetry was looked for, except any that an order of spins or orbitals brings, so the crystal may be unstable against one.", "The hull is built from a list of measured and predicted phases of these elements, in the same method. Most of those were relaxed by a learned potential and then loosely by DFT, which in a few left the potential's cell as it was.", "In our tests the cohesive energies of 22 transition metals missed by 0.4 eV per atom on average, and a compound carries its elements' errors in proportion.", "A label such as S1 counts that element's sites, in the structure's order.", "Our list of phases has no other structure of this formula, so none was compared.", "Its gap is called direct or indirect in the zone of the magnetic cell, which is twice as large as the crystal's primitive cell and folds its bands.", "Without a U, the gap in r²SCAN+rVV10 of a compound with moments on an open d shell can be several times too narrow.", "r²SCAN+rVV10 can choose the wrong magnetic order, or give one to a crystal that really has none."], "values": {"formation_energy_eV_per_atom": -0.957, "energy_above_hull_meV_per_atom": 17, "cohesive_energy_eV_per_atom": 4.07, "band_gap_eV": 1.12, "gap_is_direct": false, "least_direct_gap_eV": 1.28, "density_g_per_cm3": 3.54, "volume_Å3_per_atom": 17.82, "magnetic_order": "antiferromagnetic", "kind_of_order_is_decided_in_this_method": true, "net_moment_μB_per_formula_unit": 0.0, "dimensions_of_bonding": 2, "is_polar": false, "nearest_neighbours_Å": {"Ge–S": 2.38, "Cr–S": 2.4, "Li–S": 2.57}, "neighbours": {"Li": "6 S at 2.57 to 2.64 Å [LiS₆ octahedron, angles 83 to 99°]", "Cr": "6 S at 2.40 to 2.44 Å [CrS₆ octahedron, angles 87 to 94°]", "Ge": "3 S (1 at 2.38 and 2 at 2.40 Å) [GeS₃ trigonal pyramid]", "S1": "3 Cr (1 at 2.40 and 2 at 2.42 Å) and 3 Li (2 at 2.60 and 1 at 2.64 Å)", "S2": "1 Ge at 2.38 Å, 2 Cr at 2.43 Å and 2 Li at 2.57 Å", "S3": "2 Ge at 2.40 Å, 1 Cr at 2.44 Å and 1 Li at 2.61 Å"}, "shortest_distances_of_other_pairs_Å": {"Ge–Ge": 2.93, "Li–Cr": 3.0, "Cr–Cr": 3.39, "Cr–Ge": 3.45, "Li–Li": 3.53}, "lowest_mixture_of_other_formulas": [{"formula": "LiCrS2", "space_group": "P-3m1", "share_of_atoms": 0.667, "formation_energy_eV_per_atom": -1.31, "structure_is_from": "the Materials Project"}, {"formula": "GeS2", "space_group": "I-42d", "share_of_atoms": 0.25, "formation_energy_eV_per_atom": -0.399, "structure_is_from": "the Materials Project"}, {"formula": "Ge", "share_of_atoms": 0.083}], "energy_above_that_mixture_meV_per_atom": 17}, "structure": {"cell": {"a": 5.995, "b": 3.53, "c": 10.319, "beta": 101.71}, "sites": [["Li", "2e", 0.052, 0.25, 0.1527], ["Cr", "2e", 0.5491, 0.25, 0.1432], ["Ge", "2e", 0.3589, 0.25, 0.5633], ["S", "2e", 0.2527, 0.25, 0.9479], ["S", "2e", 0.6431, 0.25, 0.7606], ["S", "2e", 0.8356, 0.25, 0.3482]], "relaxed_in": "r²SCAN+rVV10", "before_relaxation": {"source": "a calculated one from the Open Quantum Materials Database", "space_group": "P2_1/m", "cell": {"a": 5.998, "b": 3.554, "c": 10.546, "beta": 102.5}, "sites": [["Li", "2e", 0.0465, 0.25, 0.1536], ["Cr", "2e", 0.5476, 0.25, 0.146], ["Ge", "2e", 0.3599, 0.25, 0.5656], ["S", "2e", 0.2625, 0.25, 0.9468], ["S", "2e", 0.6472, 0.25, 0.7637], ["S", "2e", 0.8373, 0.25, 0.3482]]}}, "notes_on_the_results": {"notes": ["Through its 6 S, Li shares faces with 2 Cr, edges with 4 Li, and corners with 8 Cr and 4 Ge. Through its 6 S, Cr shares faces with 2 Li, edges with 4 Cr and 2 Ge, and corners with 8 Li. Through its 3 S, Ge shares edges with 2 Cr, and corners with 4 Li and 2 Ge (Ge–S–Ge 95°).", "The strongest bonds, judged by their lengths, form layers, and the shortest contact between those is Ge–Ge at 2.93 Å.", "The formation energy is relative to bcc Li, antiferromagnetic bcc Cr, diamond Ge and orthorhombic S₈."]}, "run_times": {"relaxation_and_ground_state": ["The learned potential PET-OMat, first guess at the structure, which DFT may not use (12 atoms): 9 s on 4 vCPUs (AMD EPYC).", "r²SCAN+rVV10 single point, 7 runs (12 atoms): from 11 s (48 k-points, spin-polarised, light settings) to 31 s (48 k-points, spin-polarised) on 4 vCPUs (Intel Xeon), summing to 2.3 min.", "r²SCAN+rVV10 single point, 9 runs (spin-polarised, light settings): from 8 s (24 atoms, 24 k-points) to 22 s (48 atoms, 16 k-points) on 16 vCPUs (Intel Xeon), summing to 93 s.", "r²SCAN+rVV10 relaxation, 5 runs (spin-polarised): from 18 s (12 atoms, 224 k-points, 2 steps) to 24 s (12 atoms, 48 k-points, 7 steps) on 16 vCPUs (Intel Xeon), summing to 1.9 min.", "r²SCAN+rVV10 single point with band energies, 4 runs (24 atoms, 112 k-points, spin-polarised): from 22 s (bands at 30 k-points) to 34 s (bands at 64 k-points) on 16 vCPUs (Intel Xeon), summing to 1.9 min.", "Together these used 95 vCPU-minutes."]}}